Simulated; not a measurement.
{"formula": "Sr7H12Br2", "space_group": "P-6", "property": "lattice thermal conductivity", "of": {"temperature_K": 600}, "method": {"name": "the phonons' Boltzmann equation with three-phonon, four-phonon and isotope scattering, and wave-like tunnelling between branches, on forces from r²SCAN", "program": "The DFT code, phono3py 4.13 and FourPhonon 1.3, with our own scripts for the force constants", "known_error": "In our tests near 300 K, some in PBEsol, crystals that were too anharmonic for this method or had imaginary modes came out at 0.3 to 4 times the measured value."}, "notes": ["The crystal is taken as perfectly ordered, and any mixing of its elements on one kind of site, as in a solid solution, would usually lower the conductivity, and greatly if their masses differ widely.", "An element's sites are numbered in the order in which the structure lists them.", "Wavevectors q are in the reciprocal axes of the conventional cell.", "The remaining notes are on the crystal's structure and ground state.", "The gap in r²SCAN is typically 20 to 30% too narrow, by our tests."], "caution": "Some of these results are doubtful; see the notes after them.", "values": {"conductivity_W_per_m_K": null}, "structure": {"cell": {"a": 10.047, "c": 4.003}, "sites": [["Sr", "1a", 0, 0, 0], ["Sr", "3j", 0.4079, 0.1001, 0], ["Sr", "3k", 0.1098, 0.7169, 0.5], ["H", "3j", 0.121, 0.2746, 0], ["H", "3j", 0.4236, 0.3622, 0], ["H", "3k", 0.0501, 0.4396, 0.5], ["H", "3k", 0.2135, 0.1088, 0.5], ["Br", "1c", "1/3", "2/3", 0], ["Br", "1f", "2/3", "1/3", 0.5]], "relaxed_in": "r²SCAN", "starting_structure": "a calculated one from the Materials Project"}, "ground_state": {"method": "r²SCAN", "program": "dft", "energy_above_hull_meV_per_atom": 0, "magnetic_order": "none"}, "notes_on_the_results": {"notes": ["The conductivity isn't settled, since at 600 K the calculated widths of its phonons are on average 8.4% of their frequencies, and we trust this perturbation theory only up to 8%. The fitted force constants give no imaginary phonon.", "The solution itself came to 1.93 W/(m K), as a mean over directions. That and the figures below may be far off, and count as no values. In our tests, crystals that were too anharmonic mostly came out at 0.4 to 0.9 times their measured conductivities, but CuI at 4 times. The force constants were fitted to the forces in 68 randomly displaced supercells, with Born charges found by perturbation theory with r²SCAN.", "By direction, the solution came to 1.65 W/(m K) in the plane of a and b, and 2.49 along c.", "The heat capacity is 2.10 MJ/(m³ K). In displacements as large as classical thermal motion's, the cubic forces are 28% of the harmonic ones. The strongest bonds set that figure, which says little of a loosely held atom. Over all the modes, most of which carry little heat, the phonons' widths are on average 8.4% of their frequencies. Four-phonon collisions make 15% of the scattering of those that carry the heat.", "Half of the heat is carried by phonons below 53 cm⁻¹, and nine tenths below 110, in a spectrum that reaches 1069 and whose widest gap runs from 170 to 536. Half is carried by free paths of over 12 nm, in modes that hold 0.98% of the heat capacity. Half is carried by phonons that are faster than 2.4 km/s, and half by those that live longer than 5.4 ps. These medians follow whichever modes still carry the heat, so more scattering can raise them.", "By frequency, 38% of the heat is carried below 40 cm⁻¹, and from there, in steps of 20 cm⁻¹, the shares are 20, 19, 10, 6 and 3%, with 4% above 140. By branch, counted from the lowest at each wavevector, the first 6 carry 25, 17, 26, 4, 5 and 3%, and the other 57 together 20%.", "These are the 8 modes with the largest shares of the heat on this mesh of 325 wavevectors, each with its number of equivalent wavevectors, its frequency, speed and lifetime, and their joint share: branch 3 at q = (1/5, 0, 0), ×6, 33 cm⁻¹, 4.2 km/s, 20 ps, 9.5%; branch 1 at q = (1/5, 0, 1/13), ×12, 27 cm⁻¹, 2.6 km/s, 19 ps, 5.8%; branch 1 at q = (1/5, 0, 0), ×6, 20 cm⁻¹, 2.6 km/s, 25 ps, 4.7%; branch 3 at q = (1/5, 0, 1/13), ×12, 45 cm⁻¹, 4.3 km/s, 5.4 ps, 4.5%; branch 2 at q = (1/5, 0, 1/13), ×12, 27 cm⁻¹, 2.6 km/s, 10 ps, 3.3%; branch 3 at q = (0, 0, 1/13), ×2, 30 cm⁻¹, 4.5 km/s, 18 ps, 3.0%; branch 3 at q = (1/5, 0, 2/13), ×12, 65 cm⁻¹, 3.5 km/s, 4.6 ps, 2.1%; branch 3 at q = (1/5, 1/5, 0), ×6, 55 cm⁻¹, 3.2 km/s, 9.8 ps, 2.0%. The modes nearest Γ also stand for the longer waves that the mesh misses, so their shares, and those of the lowest frequencies, depend on the mesh.", "It would be 19% higher without four-phonon scattering, the same with one isotope of each element, and 1% lower by relaxation times, which treat every collision as resisting the flow. Tunnelling between modes gives 23% of it, or 0.44 W/(m K), which is left out of the shares of the heat above. Our own correction for the longest sound waves, which phono3py's mesh samples poorly, gives 11% of the conductivity. In grains of 100 nm, whose walls scatter every phonon, it is 1.64 W/(m K), or 85% as much. That includes 0.45 W/(m K) of tunnelling, which was calculated again with the walls' scattering added to the modes' widths. Of the heat in those grains, tunnelling aside, half is carried below 61 cm⁻¹ and nine tenths below 117, and the lowest three branches carry 62%. With tunnelling, the conductivity within such a grain is 1.35 W/(m K) along a, 1.35 along b and 2.22 along c. Tunnelling isn't calculated again for the mean values without four-phonon scattering and with one isotope of each element, but is held at 0.44 W/(m K).", "By the fitted force constants, the lowest optical mode at Γ is 68 cm⁻¹, moving the atoms mostly along c, with 92% of its kinetic energy on Sr (75% on Sr1 and 16% on Sr2); and the lowest mode of the waves that double the cell, at M, is 47 cm⁻¹, moving the atoms mostly perpendicular to c, with 81% of its kinetic energy on Sr (39% on Sr3 and 24% on Sr2) and 18% on Br (15% on Br1). A mode can be low because its atoms are heavy, so these shares needn't show which atom is held most loosely.", "At 600 K its phonons are strongly damped. Heat then also shifts their frequencies, which is left out, and can change the value by a third or more. Hydrogen's zero-point motion is large, and its effect on the force constants is left out. In our test, r²SCAN gave LiH 1.5 times its measured conductivity, and NaH 3 times a pressed pellet's.", "A separate calculation of its harmonic spectrum, by frozen waves, found no imaginary mode at its own wavevectors."]}, "run_times": {"this_property": ["Drawing of randomly displaced supercells: 2 s on 4 vCPUs (AMD EPYC).", "r²SCAN single point, 70 runs: from 7 s (84 atoms, 3 k-points) to 23 s (105 atoms, 2×2×2 k-mesh) on 16 vCPUs (AMD EPYC), summing to 13 min.", "r²SCAN single point, 2 runs (63 atoms, 3 k-points): 17 to 18 s each on 4 vCPUs (AMD EPYC).", "r²SCAN DFPT permittivity and Born charges with their ground state (21 atoms, 54 k-points, further k-points of its own for the field's response): 18 s on 16 vCPUs (AMD EPYC).", "phono3py and FourPhonon, phonon Boltzmann transport with three-phonon scattering and randomly sampled four-phonon processes, after a fit of force constants to given forces (21 atoms, 325 three-phonon q-points): 4.5 min on 16 vCPUs (AMD EPYC).", "Together these used 4.8 vCPU-hours."]}}